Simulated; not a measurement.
{"material": "amorphous SiO₂/largely crystalline HfO₂ with an oxide layer of 75% Ta and 25% P", "family": "dipole layers between amorphous silica and largely crystalline hafnia", "design": {"dopant": "Ta", "codopant": "P", "share": 25}, "added_cations_1e14_per_cm2": {"P": 1.81, "Ta": 5.44}, "method": "Learned potentials made this structure. NEP89 quenched the two films, and PET-MAD relaxed them, and then, with every mass set to 25 u, melted the middle of the stack at 5000 K, held it at 3200 K for 4.5 ps, cooled it to 1400 K in 9 ps and then to 100 K, and relaxed it. r²SCAN at 500 eV (PAW, Γ point, dipole correction) then relaxed it for up to 12 steps, towards 0.12 eV/Å. Atoms tagged 0 stayed where the potentials put them, and those tagged 2 moved as one body. The undoped stacks' and crystalline oxides' values were calculated beforehand in the DFT code, with the same PAW files. A threshold shift is the vacuum step of a blank, which is the same stack with a layer of HfO₂, less this stack's. In trials with P alone, no chain of bonds joined the silica to the hafnia in 3 of 16 cells. The shift of such a cell is that of two separate faces with the oxide between them, and not of a bonded gate stack.", "check_against_measurements": "This method missed its check: for six elements, differences between mean shifts were 0.32 V off, where 0.25 was allowed and predicting no change gives 0.44. That supports a large change's direction, and not its size. The other quantities are unchecked.", "limits": "There is no silicon channel, gate metal or fixed charge, and the layer was put at the interface by hand. The potentials have no explicit long-range electrostatics. PET-MAD's energies favour large dipoles more than r²SCAN's do, so it probably exaggerates differences between layers. The slab's free faces can set its gap. The melt's height is fixed by an assumed volume for each oxide, which the added thickness mostly repeats.", "note": "This is one small glass. Its step scatters from glass to glass by 0.6 to 1.2 V, depending on the layer, so only the mean of many is a prediction. A state's shares are as the DFT code divides it among the atoms, and another division would give other shares.", "zero_of_the_shifts": "The blank only adds HfO₂ to HfO₂, which should shift nothing, yet its vacuum step lies 0.26 ± 0.05 V from that of the stack with no layer, for an unknown cause. So the zero of these shifts is unsure by about that much, and those from the blank were mostly more negative than the measured ones. This layer's mean shift is negative from the blank and positive from the stack with no layer, so the calculation doesn't show which way it moves a threshold.", "threshold_shift_of_all_cells_V": {"mean": -0.209, "standard_error": 0.077, "cells": 125, "mean_from_the_stack_with_no_layer": 0.042}, "r2SCAN": {"vacuum_step_hafnia_less_silica_eV": -1.619, "slab_gap_eV": 3.618, "highest_filled_state_shares": {"O": 0.96, "Si": 0.0, "Hf": 0.04, "Ta": 0.0, "P": 0.0}, "lowest_empty_state_shares": {"O": 0.34, "Si": 0.0, "Hf": 0.12, "Ta": 0.53, "P": 0.0}, "threshold_shift_V": -0.021, "largest_force_left_eV_per_angstrom": 0.455, "dopants": {"P": {"effective_coordination_number": 3.98, "oxygen_bond_angstrom": 1.538, "share_of_its_oxygens_on_Si": 0.25, "share_of_its_oxygens_on_Hf": 0.25}, "Ta": {"effective_coordination_number": 5.16, "oxygen_bond_angstrom": 1.961, "share_of_its_oxygens_on_Si": 0.17, "share_of_its_oxygens_on_Hf": 0.55}}, "Si_O_Si_bridges": 44, "oxygens_on_one_Si": 8, "O_O_bonds": 0}, "HSE06_on_that_structure": {"vacuum_step_hafnia_less_silica_eV": -1.744, "slab_gap_eV": 4.718}, "structure_from_the_learned_potentials": {"cell_angstrom": [10.5, 10.5, 30.0], "elements": "O O Si O Si O Si O O O O Si O Si O O Si O O O O O O Si O O O O Si O O O Si Si Si O O Si O O Si O Si O O Si Si O O Si O Si Si O Si Si O O O O O O O O O O O Si O O Si Si O O Hf Hf O O O Hf Hf O O O O Hf Hf O Hf O Hf Hf O O O O O O O Hf Hf O O O O O O O O O Hf Hf O O O Hf Hf O O Hf O Hf O O O O Hf O Hf Hf O Hf Hf O O O O O Hf O Hf O O O O O O O O Ta O Ta O O P O Ta O Ta O P O O O O Ta O O O O Ta O", "tags": "0000110011101101010100000011000010000101101100111010111101000110010010101112212211121221222121112122111121111221121212222122211122211222121212211111111111111111111111111111", "positions_angstrom": [[2.664, 7.051, 7.604], [5.564, 3.476, 8.076], [6.219, 0.589, 7.106], [2.446, 10.055, 9.016], [4.832, 4.306, 11.928], [6.368, 0.078, 10.457], [6.163, 3.412, 6.575], [1.375, 8.033, 5.571], [8.15, 9.304, 11.845], [6.699, 6.554, 10.149], [0.165, 7.779, 12.193], [8.824, 4.387, 7.393], [4.65, 5.914, 11.841], [8.202, 2.977, 14.968], [7.292, 1.156, 8.218], [0.678, 5.446, 11.077], [5.41, 6.345, 6.082], [4.14, 7.293, 9.821], [6.736, 7.254, 5.772], [0.095, 9.729, 10.294], [0.376, 8.959, 7.823], [8.032, 5.595, 8.073], [9.531, 3.603, 8.633], [0.558, 3.048, 8.655], [3.46, 4.846, 8.654], [6.916, 9.828, 6.371], [8.968, 1.666, 15.587], [6.403, 4.241, 12.342], [0.179, 8.973, 6.224], [4.008, 6.889, 5.388], [3.392, 2.081, 8.676], [5.607, 4.732, 5.758], [0.245, 3.943, 11.467], [7.649, 8.38, 6.563], [3.836, 6.4, 8.531], [9.908, 4.815, 6.252], [5.872, 1.86, 6.108], [9.518, 10.156, 11.409], [5.21, 6.528, 7.68], [1.37, 7.634, 9.862], [7.659, 3.278, 12.005], [7.77, 8.082, 8.173], [5.326, 7.02, 10.888], [9.292, 6.947, 10.032], [9.162, 8.438, 5.925], [3.307, 0.58, 8.053], [7.951, 6.799, 9.147], [8.877, 0.901, 10.568], [9.127, 3.885, 11.647], [0.934, 4.253, 6.147], [3.765, 3.755, 13.022], [4.21, 3.451, 8.939], [7.424, 1.186, 9.873], [5.913, 10.467, 13.062], [1.132, 9.116, 9.23], [6.554, 9.661, 11.779], [0.987, 2.714, 5.525], [4.535, 3.531, 10.534], [1.383, 4.032, 7.676], [1.86, 5.415, 5.514], [4.829, 0.07, 7.802], [0.872, 3.016, 10.249], [7.108, 2.578, 10.634], [2.594, 0.757, 6.598], [7.766, 3.491, 6.594], [7.817, 2.502, 13.45], [0.278, 0.039, 5.718], [2.464, 6.873, 5.984], [5.65, 8.344, 11.724], [0.528, 1.597, 7.907], [0.227, 6.963, 10.808], [1.073, 1.298, 6.377], [4.518, 10.115, 17.181], [2.232, 5.106, 18.103], [6.505, 3.307, 17.98], [2.54, 8.67, 24.192], [1.07, 8.674, 22.798], [4.964, 6.87, 21.068], [9.041, 8.682, 22.591], [2.542, 1.669, 24.191], [9.103, 8.618, 20.498], [1.894, 8.965, 19.451], [5.047, 3.376, 21.011], [1.395, 10.422, 24.612], [5.031, 8.562, 19.159], [2.542, 5.167, 24.189], [10.458, 3.42, 23.076], [2.48, 2.34, 15.218], [7.795, 5.172, 24.176], [3.84, 6.919, 24.562], [5.204, 6.921, 23.086], [1.152, 0.266, 18.572], [3.838, 10.42, 24.567], [4.814, 0.022, 20.893], [7.933, 6.927, 20.018], [3.307, 5.093, 15.287], [9.041, 1.671, 22.594], [2.18, 10.365, 16.838], [1.073, 5.169, 22.793], [5.202, 10.421, 23.088], [1.076, 3.489, 19.211], [7.222, 1.161, 17.645], [7.704, 10.34, 20.101], [10.446, 7.162, 20.955], [3.787, 8.675, 22.606], [4.912, 1.669, 18.83], [9.869, 10.371, 17.644], [2.327, 0.922, 20.194], [9.412, 9.253, 15.237], [6.317, 8.672, 22.792], [5.206, 3.42, 23.085], [1.099, 7.01, 18.934], [10.152, 3.436, 20.947], [6.319, 1.669, 22.799], [2.084, 2.152, 17.96], [10.46, 6.921, 23.074], [3.666, 8.459, 20.483], [9.092, 6.924, 24.544], [6.649, 10.419, 24.61], [7.794, 8.672, 24.177], [9.045, 5.173, 22.591], [8.71, 4.9, 20.248], [1.394, 3.421, 24.612], [9.09, 10.424, 24.554], [3.791, 1.668, 22.605], [10.205, 10.356, 20.889], [3.679, 1.534, 16.75], [4.285, 7.102, 16.772], [7.796, 1.67, 24.182], [10.456, 10.424, 23.079], [3.839, 3.416, 24.561], [6.042, 10.182, 18.714], [8.934, 1.505, 20.451], [6.319, 5.172, 22.791], [6.65, 3.424, 24.607], [1.397, 6.918, 24.607], [2.652, 3.531, 20.409], [9.089, 3.422, 24.547], [8.159, 7.026, 17.958], [3.791, 5.167, 22.605], [4.052, 5.164, 20.479], [1.073, 1.672, 22.797], [6.651, 6.923, 24.605], [7.639, 5.033, 18.389], [7.711, 3.068, 19.889], [0.79, 4.772, 15.418], [2.639, 6.638, 20.205], [5.01, 4.997, 18.691], [9.005, 4.419, 14.671], [2.301, 3.84, 14.25], [7.158, 3.422, 16.116], [3.813, 5.29, 17.1], [7.404, 8.907, 17.627], [10.357, 5.19, 19.094], [9.96, 5.508, 15.27], [4.513, 9.148, 14.74], [3.162, 8.747, 16.276], [4.836, 1.127, 15.007], [8.455, 0.028, 16.47], [10.115, 6.696, 14.326], [5.504, 10.327, 14.579], [10.313, 10.243, 12.837], [0.977, 3.574, 12.867], [1.867, 7.686, 17.177], [6.836, 10.113, 15.288], [0.129, 8.641, 13.935], [9.338, 6.078, 16.552], [9.794, 7.976, 18.612], [1.823, 8.713, 14.707], [10.334, 1.862, 19.055], [3.914, 1.757, 20.529], [4.612, 3.411, 16.901]]}, "structure_after_r2SCAN": {"cell_angstrom": [10.5, 10.5, 30.0], "elements": "O O Si O Si O Si O O O O Si O Si O O Si O O O O O O Si O O O O Si O O O Si Si Si O O Si O O Si O Si O O Si Si O O Si O Si Si O Si Si O O O O O O O O O O O Si O O Si Si O O Hf Hf O O O Hf Hf O O O O Hf Hf O Hf O Hf Hf O O O O O O O Hf Hf O O O O O O O O O Hf Hf O O O Hf Hf O O Hf O Hf O O O O Hf O Hf Hf O Hf Hf O O O O O Hf O Hf O O O O O O O O Ta O Ta O O P O Ta O Ta O P O O O O Ta O O O O Ta O", "tags": "0000110011101101010100000011000010000101101100111010111101000110010010101112212211121221222121112122111121111221121212222122211122211222121212211111111111111111111111111111", "positions_angstrom": [[2.664, 7.051, 7.604], [5.564, 3.476, 8.076], [6.219, 0.589, 7.106], [2.446, 10.055, 9.016], [4.88, 4.286, 11.904], [6.514, -0.126, 10.26], [6.163, 3.412, 6.575], [1.375, 8.033, 5.571], [8.26, 9.224, 11.824], [6.71, 6.537, 10.139], [0.132, 7.72, 12.113], [8.824, 4.387, 7.393], [4.694, 5.891, 11.838], [8.388, 2.928, 14.768], [7.292, 1.156, 8.218], [0.696, 5.397, 11.018], [5.41, 6.345, 6.082], [4.151, 7.288, 9.827], [6.736, 7.254, 5.772], [0.149, 9.715, 10.288], [0.376, 8.959, 7.823], [8.032, 5.595, 8.073], [9.531, 3.603, 8.633], [0.558, 3.048, 8.655], [3.46, 4.846, 8.654], [6.916, 9.828, 6.371], [9.238, 1.646, 15.333], [6.452, 4.196, 12.29], [0.179, 8.973, 6.224], [4.008, 6.889, 5.388], [3.392, 2.081, 8.676], [5.607, 4.732, 5.758], [0.242, 3.904, 11.41], [7.649, 8.38, 6.563], [3.836, 6.4, 8.531], [9.908, 4.815, 6.252], [5.872, 1.86, 6.108], [9.605, 10.114, 11.431], [5.21, 6.528, 7.68], [1.388, 7.603, 9.824], [7.676, 3.21, 11.913], [7.77, 8.082, 8.173], [5.346, 7.006, 10.883], [9.309, 6.912, 9.976], [9.162, 8.438, 5.925], [3.307, 0.58, 8.053], [7.948, 6.795, 9.132], [8.927, 0.872, 10.615], [9.124, 3.843, 11.524], [0.934, 4.253, 6.147], [3.804, 3.728, 12.976], [4.21, 3.451, 8.939], [7.496, 1.103, 9.841], [6.1, 10.611, 12.768], [1.154, 9.095, 9.215], [6.68, 9.58, 11.648], [0.987, 2.714, 5.525], [4.559, 3.523, 10.519], [1.383, 4.032, 7.676], [1.86, 5.415, 5.514], [4.829, 0.07, 7.802], [0.9, 2.966, 10.231], [7.082, 2.467, 10.594], [2.594, 0.757, 6.598], [7.766, 3.491, 6.594], [7.882, 2.4, 13.315], [0.278, 0.039, 5.718], [2.464, 6.873, 5.984], [5.718, 8.31, 11.733], [0.528, 1.597, 7.907], [0.238, 6.905, 10.734], [1.073, 1.298, 6.377], [4.942, 10.3, 16.777], [2.633, 5.075, 18.066], [6.645, 3.561, 17.768], [2.908, 8.718, 23.683], [1.437, 8.721, 22.289], [5.189, 6.912, 20.546], [9.408, 8.729, 22.082], [2.91, 1.716, 23.682], [9.451, 8.684, 19.98], [1.972, 8.851, 19.016], [5.35, 3.47, 20.484], [1.762, 10.469, 24.103], [4.998, 8.644, 18.61], [2.909, 5.214, 23.68], [10.825, 3.467, 22.567], [2.596, 2.187, 15.028], [8.162, 5.22, 23.667], [4.207, 6.967, 24.053], [5.572, 6.969, 22.577], [1.428, 0.243, 18.285], [4.206, 10.467, 24.058], [5.329, 0.152, 20.389], [8.218, 7.045, 19.642], [3.138, 5.203, 15.062], [9.408, 1.719, 22.085], [2.542, 10.211, 16.66], [1.44, 5.217, 22.284], [5.57, 10.468, 22.58], [1.357, 3.496, 18.827], [7.588, 1.048, 17.405], [8.055, 10.313, 19.756], [10.697, 7.094, 20.483], [4.154, 8.722, 22.097], [5.243, 1.828, 18.381], [10.162, 10.307, 17.336], [2.79, 0.596, 19.869], [9.605, 8.961, 15.093], [6.684, 8.72, 22.284], [5.573, 3.468, 22.576], [1.366, 6.906, 18.586], [10.477, 3.488, 20.486], [6.686, 1.717, 22.29], [2.466, 2.091, 17.757], [10.827, 6.969, 22.566], [3.782, 8.502, 20.053], [9.459, 6.972, 24.035], [7.016, 10.466, 24.102], [8.161, 8.72, 23.668], [9.412, 5.22, 22.082], [9.038, 5.002, 19.874], [1.762, 3.469, 24.104], [9.457, 10.471, 24.045], [4.158, 1.715, 22.096], [10.579, 10.43, 20.376], [4.022, 1.659, 16.442], [4.884, 7.133, 16.114], [8.164, 1.717, 23.673], [10.824, 10.471, 22.57], [4.206, 3.464, 24.052], [6.264, 10.207, 18.401], [9.188, 1.533, 19.963], [6.686, 5.22, 22.282], [7.017, 3.472, 24.098], [1.764, 6.966, 24.098], [2.885, 3.399, 20.122], [9.457, 3.47, 24.038], [8.348, 7.078, 17.561], [4.158, 5.214, 22.096], [4.196, 5.219, 19.978], [1.44, 1.72, 22.288], [7.018, 6.97, 24.096], [7.842, 5.154, 18.126], [8.007, 3.142, 19.495], [0.767, 4.368, 15.542], [2.78, 6.704, 20.022], [5.268, 5.183, 18.242], [9.159, 4.358, 14.327], [2.311, 3.726, 14.158], [7.389, 3.386, 15.948], [3.999, 5.567, 16.684], [7.605, 8.935, 17.342], [10.594, 5.167, 18.611], [10.15, 5.321, 15.078], [4.774, 9.327, 14.43], [3.591, 8.76, 15.947], [5.174, 1.323, 14.695], [8.704, 0.02, 16.216], [10.756, 6.439, 14.218], [5.789, 10.496, 14.292], [10.466, 10.172, 12.828], [0.963, 3.515, 12.811], [2.65, 7.301, 16.927], [7.132, 10.193, 14.939], [0.382, 8.519, 13.842], [9.33, 6.011, 16.154], [10.086, 7.879, 18.11], [2.137, 8.632, 14.569], [10.617, 1.896, 18.605], [4.201, 1.804, 20.058], [4.733, 3.621, 16.483]]}, "run_times": ["melt and quench of 2 cells with the learned potential PET-MAD, 64 runs (172 atoms): 3,131 to 8,071 s each on 4 vCPUs (AMD EPYC).", "r²SCAN relaxation, 128 runs (172 atoms): 114 to 1,486 s each on 16 vCPUs (AMD EPYC, Intel Xeon).", "HSE06 single point, 4 runs (172 atoms): 612 to 1,026 s each on 16 vCPUs (AMD EPYC, Intel Xeon)."]}